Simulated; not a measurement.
{"material": "amorphous Al₈₈Zr₁₂ oxide", "family": "amorphous high-κ oxides", "design": {"base": "Al", "second": "Zr", "second_percent": 12, "third": null, "third_percent": 0, "fourth": null, "fourth_percent": 0, "nitrogen": 0}, "nominal_atomic_percent": {"Al": 34.38, "O": 60.94, "Zr": 4.69}, "method": "The learned potential PET-MAD-S 1.6 cooled 6 melts of about 99 atoms (starting temperature 3000 to 3400 K) at 66 to 75 K/ps, with its pressure corrected to DFT's, to 45% of their starting temperature, and then to 300 K in a few ps. r²SCAN+rVV10 then relaxed each glass's atoms and volume at 0 K. Springs kept the hot anions from pairing. So fast a quench leaves more disorder than a real glass has, and the composition may really crystallise or unmix. VASP then calculated the cells in r²SCAN+rVV10 at one k-point, without spin. A cell counts as relaxed if no force is over 0.15 eV/Å. A learned potential proposes how the ions follow a strain or a field, and directions in which it slides are pinned. That can leave one cell's modulus a fifth too high. The moduli are Voigt's averages, an upper bound. Neighbours are counted within 1.32 times the cation's usual distance to its three nearest anions, and their means are over the cations. The mean bond length averages each kind of bond's median. The formation energy is from the elements' crystals and molecules, whose runs had their own cutoff and k-meshes, with no correction. The electrons' responses are plain r²SCAN's. The spectrum is of independent electrons on a finer mesh, with the empty bands raised by HSE06's shift. Tauc's line is fitted where α is 30,000 to 200,000 per cm, and no gap is given where it ends well below the cells' lowest transitions. The index is at 633 nm, from ε∞ in a finite field, with that spectrum's dispersion.", "check_against_measurements": {"summary": "Against measurements on dense films and bulk glasses of oxides and oxynitrides, this method's mean error, and its root-mean-square error in a change, were: density 1% low and 5% (45 cases); Young's modulus 18% low and 21% (29 cases); index 1% high and 3% (34 cases); dielectric constant κ 3% low and 37% (76 cases); Tauc gap 13% low and 23% (31 cases, and 1 with no value). Over amorphous materials of all sorts, they were 1% high and 2% for 50 bond lengths, and 1% high and 13% for 53 coordination numbers. No formation energy or thermal conductivity was compared.", "properties": {"density": {"bar": "met", "least_change_taken_as_resolved": "12%"}, "Young's modulus": {"bar": "missed, with an error in a change of 21% (23% among films), against a bar of 11% and 64% for predicting no change", "least_change_taken_as_resolved": "26%"}, "refractive index": {"bar": "missed, with an error in a change of 4.1% among films, against a bar of 3.5% and 19% for predicting no change", "least_change_taken_as_resolved": "7%"}, "dielectric constant κ": {"bar": "missed, with an error in a change of 37% (45% among films), against a bar of 15% and 90% for predicting no change", "least_change_taken_as_resolved": "57%"}, "Tauc gap": {"bar": "missed, with an error in a change of 23%, against a bar of 9% and 39% for predicting no change", "least_change_taken_as_resolved": "26%"}, "mean bond length": {"bar": "missed, with an error in a change of 2.7% among films, against a bar of 2% and 22% for predicting no change", "least_change_taken_as_resolved": "4%"}, "mean coordination number": {"bar": "missed, with an error in a change of 13% (15% among films), against a bar of 10% and 69% for predicting no change", "least_change_taken_as_resolved": "17%"}}}, "density_g_per_cm3": {"mean": 3.556, "standard_error": 0.043, "cells": 6}, "youngs_modulus_gpa": {"mean": 161.791, "standard_error": 5.024, "cells": 6}, "refractive_index": {"mean": 1.761, "standard_error": 0.011, "cells": 4}, "static_dielectric_constant": {"mean": 10.267, "standard_error": 0.266, "cells": 4}, "tauc_gap_ev": {"mean": 5.611, "standard_error": 0.093, "cells": 4}, "mean_coordination": {"mean": 4.879, "standard_error": 0.055, "cells": 6}, "mean_bond_length_angstrom": {"mean": 1.865, "standard_error": 0.005, "cells": 6}, "formation_energy_ev_per_atom": {"mean": -3.291, "standard_error": 0.003, "cells": 6}, "reuss_lower_bound_on_youngs_modulus_gpa": 149.419, "neighbours": {"Al": {"O": {"number": 4.642, "median_distance_angstrom": 1.808}}, "O": {"Al": {"number": 2.616, "median_distance_angstrom": 1.808}, "Zr": {"number": 0.511, "median_distance_angstrom": 2.159}}, "Zr": {"O": {"number": 6.607, "median_distance_angstrom": 2.159}}}, "spectrum": {"note": "Near and below the gap it includes the defect states that so fast a quench leaves.", "photon_energy_ev": [4.6, 5.1, 5.6, 6.1, 6.6, 7.1, 7.6, 8.1, 8.6], "epsilon_2": [0.0, 0.001, 0.021, 0.14, 0.444, 0.884, 1.35, 1.706, 1.968]}, "notes_on_the_results": {"remarks": ["HSE06's highest filled and lowest empty levels at Γ, which may be a defect's, lie 5.44, 5.55, 5.01, 5.43 eV apart in the cells. It puts the six levels on each side of the gap 1.23 eV further apart, on average, than r²SCAN does.", "Tauc's line is fitted to the cells' mean r²SCAN spectrum of independent electrons, raised by that much, where α is 30,000 to 200,000 cm⁻¹. α first reaches 10,000 cm⁻¹ at 5.95 eV and 100,000 cm⁻¹ at 6.85 eV.", "The cells' own indices are 1.772, 1.730, 1.779, 1.763, and those cells' mean density is 3.589 g/cm³."]}, "run_times": ["melt and quench on the learned potential PET-MAD-S 1.6 (with VASP's single points, to correct its pressure), 6 runs (97 to 100 atoms): 5,887 to 7,781 s each on 4 vCPUs (AMD EPYC).", "r²SCAN+rVV10 relaxation in VASP, 6 runs (97 to 100 atoms): 169 to 332 s each on 16 vCPUs (AMD EPYC, Intel Xeon).", "r²SCAN response to a field in VASP, 4 runs (97 to 100 atoms): 637 to 1,024 s each on 16 vCPUs (AMD EPYC, Intel Xeon).", "r²SCAN+rVV10 force constants in VASP, 4 runs (97 to 100 atoms): 427 to 830 s each on 16 vCPUs (AMD EPYC).", "r²SCAN+rVV10 elastic constants in VASP, 6 runs (97 to 100 atoms): 725 to 1,047 s each on 16 vCPUs (AMD EPYC, Intel Xeon).", "HSE06 levels in VASP, 4 runs (97 to 100 atoms): 125 to 184 s each on 16 vCPUs (AMD EPYC, Intel Xeon).", "r²SCAN optical spectrum in VASP, 4 runs (97 to 100 atoms): 295 to 479 s each on 16 vCPUs (AMD EPYC, Intel Xeon)."]}